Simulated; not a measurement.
{"formula": "CuAu4Si", "space_group": "P-1", "property": "Bader charges", "method": {"name": "r²SCAN, with Bader's analysis of the density", "program": "our DFT code", "known_error": "In our tests on over 100 crystals, our DFT code's and VASP's mean charges of an element differed by 0.01 e in the median, and by about 0.3 e at most, in perchlorates, where our DFT code's match a calculation with all the electrons."}, "notes": ["A Bader charge is not an oxidation state: in a salt it's usually smaller, and in an alloy it also counts how the atoms share the space.", "Our own script averages the atoms' charges, and gives any maximum of the density on a bond between two like atoms of a non-metal or metalloid to those atoms.", "Electrons between the atoms, as in an electride, count as an atom's unless the density has a maximum there.", "The values leave out spin–orbit coupling."], "caution": "The crystal's structure or ground state is in some doubt; see the notes after the results.", "values": {"mean_charges_e": {"Cu": 0.37, "Au": -0.32, "Si": 0.92}, "mean_basin_volumes_Å3": {"Cu": 11.5, "Au": 19.4, "Si": 11.4}}, "structure": {"cell": {"a": 4.612, "b": 4.917, "c": 9.54, "alpha": 107.23, "beta": 101.92, "gamma": 91.14}, "sites": [["Cu", "2i", 0.1671, 0.2697, 0.3448], ["Au", "2i", 0.1192, 0.7207, 0.185], ["Au", "2i", 0.2539, 0.8255, 0.5058], ["Au", "2i", 0.332, 0.4502, 0.6802], ["Au", "2i", 0.2786, 0.1746, 0.0538], ["Si", "2i", 0.347, 1.0289, 0.7856]], "relaxed_in": "r²SCAN", "starting_structure": "a calculated one from the Alexandria database"}, "ground_state": {"method": "r²SCAN", "program": "our DFT code", "energy_above_hull_meV_per_atom": 36, "magnetic_order": "none"}, "notes_on_the_results": {"notes": ["The remaining notes are on the crystal's structure and ground state.", "The crystal's relaxation moved far from the starting structure."]}, "run_times": {"this_property": ["Our DFT code, r²SCAN single point with Bader charges (12 atoms, 528 k-points): 48 s on 16 vCPUs (Intel Xeon)."]}}